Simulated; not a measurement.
{"property": "capture of carriers at a defect's level", "host": "α-quartz SiO₂", "formula": "SiO2", "space_group": "P3_221", "defect": "Zr on a site of Si next to an interstitial K", "symbol": "Zr_Si–K_i", "level": "(+1/0)", "series": ["Capture at the levels of Zr_Si–K_i in α-quartz SiO₂", "Capture at the (+1/0) level of Zr_Si in α-quartz SiO₂, alone and with a neighbouring defect", "Capture at the (+1/0) level of K_i in α-quartz SiO₂, alone and with a neighbouring defect"], "method": "Every value is calculated by DFT, and not measured, in our plane-wave PAW DFT code. Each is under its method's name: the screened hybrid HSE06; DD-r²SCAN, which is r²SCAN with a share of 1/ε∞ = 0.417 of unscreened exact exchange; the middle-range hybrid HISS; or plain r²SCAN, whose gap is too narrow. The cell has 144 sites, on r²SCAN's lattice, with one mean-value k-point and smooth cutoffs centred on 510 eV (HSE06 and HISS) and 540 eV (DD-r²SCAN and r²SCAN). Each charge's start came from a search of many sites, shapes and spins in r²SCAN and HSE06, on an earlier build. HSE06 relaxed those starts. To find two states that a downhill path joins, one charge's structure is then given the other charge and relaxed. Each method relaxed both states at those spins, and followed each along the line through the minima, with closed shells kept unpolarised. Lower electronic states were searched for at both minima's structures, and not at the other points. The points take a looser SCF tolerance than the default, which moved a test's energy by under 0.2 meV. Where the carrier leaves its orbital on the defect, the difference of the two curves is extended as a straight line. Levels have Kumagai and Oba's correction (Phys. Rev. B 89, 195205), and count from that method's own band edges. The ions beyond the cell are added, as a second vibration that a point charge displaces, to the relaxation energies, Huang–Rhys factors, light, barriers and cross-sections. Cross-sections follow Alkauskas, Yan and Van de Walle (Phys. Rev. B 90, 075202), on each method's anharmonic curves. All take HSE06's electron–phonon coupling with the bands within 26 meV of the edge, uncorrected for the cell's charge, and a point charge's Sommerfeld factor at HSE06's harmonic mean mass. That analysis is by our own code. There is no spin–orbit coupling, dispersion term, vibrational entropy or narrowing of the gap by vibrations.", "lab_check": {"result": "This kind missed most of the marks that were set before it was compared with measurements. Only its levels passed. The figures are HSE06's, mostly for Si, Ge and GaN, and no gate oxide or silicon nitride was checked.", "levels": "Passed in HSE06 and DD-r²SCAN, and missed in the other two. 55 of 57 were found, and missed by 0.13 eV on average (10% of the gap), and by up to 0.67. DD-r²SCAN's missed by 0.13, HISS's by 0.18 and r²SCAN's by 0.28. Differences within a host missed by 0.14 eV, which is 90% of their mean size, though those over 0.2 eV had the right sign in 93% of pairs. The only three in oxides (Ga₂O₃ and ZnO) were all about 0.4 eV too shallow (34 to 71% of their depth). HSE06's gaps of GaN and AlN are 8% too narrow, and the other hybrids' 5 to 16% too wide. Oxides' gaps may be further off.", "relaxation_energies": "Missed. 20 were too large by 0.17 eV on average (53% of the measured mean), as an offset and not a factor, and the other hybrids' were larger still. In GaN about 0.07 eV of that comes from how the measured ones are defined. Changes within a host were good to 28%, and those over 0.1 eV had the right sign in 96% of pairs. Ten phonon energies were 37% too low, largely as they leave out the ions beyond the cell.", "light": "Missed. All 16 energies were too low, by 0.45 eV on average (17%; DD-r²SCAN's missed by 12% and HISS's by 11%) and by up to 1.3 in ZnO, though changes over 0.2 eV within a host all had the right sign. Ten widths in GaN were within 11% on average, but their order was unreliable.", "cross_sections": "Missed badly. 30 of 44 got a value. The 16 that release under three times their relaxation energy were off by a median factor of 10, and by up to 10⁵. The other 14 were off by a median factor of about 6,000, and by up to 10¹⁰ or more, nearly all too low, as were all 7 at attractive centres.", "barriers": "Missed. The cross-sections' own had a value for only 11, which missed by 0.02 eV on average, or as much as their size. Of the 16 classical barriers on the curves, 8 were under 0.1 eV, and the rest were 0.12 to 2.3 eV. So a high barrier or a small cross-section here doesn't show that the real capture is slow."}, "known_error": "A random sample, of 69 levels of 25 defects, was repeated in HSE06 in a cell about twice as large, at one k-point. In gaps over 2 eV the levels moved by 0.3% of the gap on average, the relaxation energies by 1.5% of their mean and the barriers by 5% of theirs. In narrower gaps those were 1.3%, 7% and 27%, the last mostly in a few cases. Cross-sections typically moved under twofold, but at worst by over 10⁵ (in Ge). By the later, fuller set of those repeats, about one in nine distances between the minima, and one in seven Huang–Rhys factors, moved by 10% or more. Searching 26 crossings in all coordinates changed their barriers by about 20% of their mean, and lowered 5 by over 0.1 eV. In a small cell, VASP's HSE06 repeated 172 sums of the two relaxation energies to 0.3% of their mean in the wider gaps, and to 0.5% in the narrower. In one more it ended in another electronic state, and was 55% higher. A barrier that rests on an extended curve is rough. Searching 61 defects again, with three times the random moves, found a lower state at 7 of their 183 stable charges (4%).", "definitions": "Q is the mass-weighted distance along the straight line from the higher charge's minimum (x = 0) to the lower's (x = 1). A charge's relaxation energy is its energy at the other's structure above its own minimum. Its phonon energy is from the cell's curvature along Q about that minimum, and its Huang–Rhys factor counts the phonons in its relaxation. A barrier on the curves is the least classical energy at which the two states meet, with the carrier at its band's edge. Tunnelling or a crossing off the line can make a real activation energy far lower, and a repulsive centre's field adds to it. Marcus's is (released − λ)²/4λ, for the mean relaxation energy λ, where the two are within twofold. A capture is inverted if it releases more than the final charge's relaxation energy. Light's energies are vertical ones, between the level and that band's edge. They're given where they lie in the gap and both charges keep the carrier on the defect, and don't show that it glows. A width is at half height, for a Gaussian. It takes one vibration along the line for all those in the cell, and so is narrower than they would give wherever soft and stiff ones both take part. A cross-section is for direct capture by many phonons alone, into one final structure, and is the coefficient over √(3kT/m), with the density-of-states mass. It leaves out capture through excited or hydrogen-like states, other vibrations, Auger capture and light, so a real one can be far larger. The carrier is taken to be in its band, though many oxides trap holes by themselves. A host's atom between the sites, with an empty site beside it, has sometimes just swung aside by about 1 Å, with its bonds whole. A small v is a vacancy.", "notes_with_values_in_HSE06_unless_they_name_another_method": ["Some of these results are doubtful; see the notes after them."], "band_gap_eV": {"HSE06": 7.82, "DD-r²SCAN": 10.58, "HISS": 8.97, "r²SCAN": 6.61}, "level_above_valence_band_eV": {"HSE06": 6.56, "DD-r²SCAN": 8.11, "HISS": 7.21, "r²SCAN": 5.64}, "distance_between_the_minima_u½Å": {"HSE06": 5.08, "DD-r²SCAN": 5.61, "HISS": 5.25, "r²SCAN": 5.26}, "longest_move_of_an_atom_Å": {"HSE06": 0.38, "DD-r²SCAN": 0.44, "HISS": 0.39, "r²SCAN": 0.39}, "part_of_each_relaxation_energy_from_ions_beyond_the_cell_eV": 0.33, "states": [{"charge": 1, "net_spin_μB": 0, "structure_in_HSE06": "One K lies between the sites, with 8 O at 2.42 to 2.99 Å and 4 Si at 2.98 to 3.12 Å. One Zr lies on a 4-fold site of Si, with 4 O at 1.92 to 1.95 Å. Those two atoms are 3.35 Å apart. Only an atom's twelve nearest neighbours are counted, and others may be as near as the last.", "relaxation_energy_eV": {"HSE06": 1.47, "DD-r²SCAN": 1.6, "HISS": 1.54, "r²SCAN": 1.44}, "phonon_energy_meV": {"HSE06": 20, "DD-r²SCAN": 19, "HISS": 20, "r²SCAN": 19}, "Huang_Rhys_factor": {"HSE06": 61.0, "DD-r²SCAN": 69.0, "HISS": 64.0, "r²SCAN": 61.0}}, {"charge": 0, "net_spin_μB": 1, "structure_in_HSE06": "One K lies between the sites, with 8 O at 2.43 to 3.04 Å and 4 Si at 3.01 to 3.08 Å. One Zr lies on a 4-fold site of Si, with 4 O at 1.98 to 2.03 Å. Those two atoms are 3.23 Å apart. Only an atom's twelve nearest neighbours are counted, and others may be as near as the last.", "relaxation_is_a_rough_one_from_an_extended_curve_in": "HSE06", "relaxation_energy_eV": {"HSE06": 1.38, "DD-r²SCAN": 1.62, "HISS": 1.52, "r²SCAN": 1.07}, "phonon_energy_meV": {"HSE06": 21, "DD-r²SCAN": 21, "HISS": 21, "r²SCAN": 20}, "Huang_Rhys_factor": {"HSE06": 52.0, "DD-r²SCAN": 64.0, "HISS": 58.0, "r²SCAN": 39.0}}], "electron_capture": {"reaction": "Zr_Si–K_i(+1) + e⁻ → Zr_Si–K_i(0)", "centre": "attractive", "energy_released_eV": {"HSE06": 1.26, "DD-r²SCAN": 2.48, "HISS": 1.77, "r²SCAN": 0.96}, "barrier_rests_on_an_extended_curve_in": "HSE06, DD-r²SCAN, HISS and r²SCAN", "barrier_on_the_curves_eV": {"HSE06": 0.0, "HISS": 0.01, "r²SCAN": 0.03}, "Marcus's_barrier_eV": {"HSE06": 0.0, "DD-r²SCAN": 0.12, "HISS": 0.01, "r²SCAN": 0.02}, "emitted_light_eV": {"DD-r²SCAN": 0.86, "HISS": 0.24}, "its_width_at_0_K_eV": {"DD-r²SCAN": 0.56}, "absorbed_light_that_frees_the_carrier_eV": {"HSE06": 2.73, "DD-r²SCAN": 4.07, "HISS": 3.31, "r²SCAN": 2.41}, "doubts_on_the_cross_section": "A value over 8.7e-14 cm² passes what s-wave scattering allows at 300 K, so it only shows that the capture is very fast.", "direct_multiphonon_cross_section_at_300_K_cm²": {"HSE06": 2.4e-12, "DD-r²SCAN": 8.4e-14, "HISS": 2.1e-12, "r²SCAN": 9.7e-13}, "its_range_among_the_hybrids_in_decades": 1.5, "in_HSE06": {"coupling_eV_per_u½Å": 0.053, "coupling_taken_at": "Zr_Si–K_i(0)", "Sommerfeld_factor_at_300_K": 25.0, "coefficient_at_300_K_cm³_per_s": 4e-05, "cross_section_cm²": {"150 K": 5.5e-12, "450 K": 1.4e-12}, "its_activation_energy_near_300_K_eV": -0.03}}, "hole_capture": {"reaction": "Zr_Si–K_i(0) + h⁺ → Zr_Si–K_i(+1)", "centre": "neutral", "energy_released_eV": {"HSE06": 6.56, "DD-r²SCAN": 8.11, "HISS": 7.21, "r²SCAN": 5.64}, "barrier_on_the_curves_eV": {"HSE06": "over 2.5", "DD-r²SCAN": "over 2.5", "HISS": "over 2.5", "r²SCAN": "over 2.5"}, "Marcus's_barrier_eV": {"HSE06": "over 2.5", "DD-r²SCAN": "over 2.5", "HISS": "over 2.5", "r²SCAN": "over 2.5"}, "emitted_light_eV": {"HSE06": 5.09, "DD-r²SCAN": 6.51, "HISS": 5.67, "r²SCAN": 4.2}, "its_width_at_0_K_eV": {"HSE06": 0.58, "DD-r²SCAN": 0.59, "HISS": 0.59, "r²SCAN": 0.58}, "absorbed_light_that_frees_the_carrier_eV": {"DD-r²SCAN": 9.72, "HISS": 8.73}, "no_cross_section": "No usable electron–phonon coupling was obtained."}, "agreement_between_methods": {"the_level_lies": {"in the gap's upper half": "HSE06, DD-r²SCAN, HISS and r²SCAN"}, "the_lower_barrier_on_the_curves_is": {"the electron's": "HSE06, DD-r²SCAN, HISS and r²SCAN"}, "the_electron's_capture_is": {"not inverted": "HSE06 and r²SCAN", "inverted": "DD-r²SCAN and HISS"}, "the_hole's_capture_is": {"inverted": "HSE06, DD-r²SCAN, HISS and r²SCAN"}, "range_of_λ_among_the_hybrids_as_percent_of_its_mean": 12}, "atoms_in_HSE06": {"orbital_that_takes_the_carrier": "By Löwdin's projections at x = 0.5 and one k-point, which can make like atoms differ, it has 78% on Zr1 (mostly d), and 1% on the half of the atoms that is furthest from the defect.", "bonds_and_near_distances_that_change_most_Å_from_+1_to_0": ["O3–K1 2.994 → 2.656", "O6–K1 2.947 → 3.040", "O3–Zr1 1.940 → 2.030", "O2–Zr1 1.928 → 2.000", "O5–K1 2.701 → 2.634", "O1–Zr1 1.918 → 1.985"], "columns": "atom | place at x = 0, in Å from the defect's middle | move to x = 1, in Å | moments at x = 0 and 1, in μB | Bader charges likewise", "nearest_atoms": ["K1 | 0.43 -0.69 1.46 | 0.01 -0.01 -0.18 | 0.00 0.02 | 0.84 0.83", "Zr1 | -0.43 0.69 -1.46 | -0.02 0.15 0.05 | 0.00 0.74 | 2.70 2.21", "O1 | -1.50 1.52 -2.83 | 0.08 -0.23 -0.25 | 0.00 0.03 | -1.48 -1.55", "O2 | 1.42 0.46 -1.94 | 0.08 0.31 0.12 | 0.00 0.03 | -1.49 -1.55", "O3 | -0.15 1.88 0.05 | 0.20 -0.13 0.30 | 0.00 0.03 | -1.50 -1.57", "O4 | -1.22 -0.82 -0.52 | -0.26 0.25 0.10 | 0.00 0.03 | -1.52 -1.57", "O5 | 2.25 -1.99 -0.07 | 0.04 0.01 -0.04 | 0.00 0.00 | -1.68 -1.68", "O6 | -1.37 1.23 2.77 | -0.04 -0.05 0.01 | 0.00 0.00 | -1.67 -1.67"]}, "curves_in_HSE06": {"columns": "x | Q in u½Å | the cell's energy in eV above its own minimum, of Zr_Si–K_i(+1) | of Zr_Si–K_i(0). Brackets mark a point that the curve leaves out, as one charge's electrons are changing their state there or before it, and a dash one that wasn't obtained.", "points": ["-1.32 | -6.71 | 2.631 | –", "-1.01 | -5.12 | 1.429 | –", "-0.69 | -3.50 | 0.625 | –", "-0.35 | -1.78 | 0.152 | (1.228)", "0.00 | 0.00 | 0.000 | (0.949)", "0.25 | 1.27 | 0.073 | 0.635", "0.50 | 2.54 | 0.285 | 0.312", "0.75 | 3.81 | 0.638 | 0.083", "1.00 | 5.08 | 1.137 | 0.000", "1.33 | 6.76 | 2.037 | 0.160", "1.63 | 8.30 | 3.129 | 0.616", "1.94 | 9.85 | 4.525 | 1.414", "2.25 | 11.44 | 6.287 | 2.613"]}, "host_crystal": {"primitive_cell_Å": ["4.9192 0.0000 0.0000", "-2.4596 4.2602 0.0000", "0.0000 0.0000 5.4160"], "supercell_matrix": [[-2, 1, 0], [-2, -3, 0], [2, 1, 2]], "nearest_image_Å": 13, "means_over_directions_in_r²SCAN": {"optical_permittivity": 2.4, "static_permittivity": 4.5, "mean_longitudinal_optical_phonon_meV": 124}, "masses_of_one_band_and_valley_in_HSE06": {"electron": {"density_of_states": 0.49, "harmonic_mean": 0.49}, "hole": {"density_of_states": 4.2, "harmonic_mean": 3.0}}}, "notes_on_the_results": {"notes_with_values_in_HSE06_unless_they_name_another_method": ["Zr_Si–K_i(0) is never the lowest charge (a negative U), by at least 0.07 eV: +1 and -1 are equal at 6.49 eV from the valence band's edge.", "In r²SCAN the relaxation energy of Zr_Si–K_i(0) is from a calculated point that the curves leave out, where the carrier has partly spread. The extended curve passes above it, at 1.36 eV, since the spreading lowers that point and the extension can overshoot, so the electron's barrier is rough.", "A level that involves a strongly relaxed state can depend on the cell. "]}, "run_times": ["HSE06 relaxation and search for lower electronic states in our DFT code, 3 runs (145 atoms): 17 to 29 s each on one H100.", "HSE06 in our DFT code: both charges' relaxations, the points of both curves, and the searches for lower electronic states (145 atoms): 118 s on one H100.", "HSE06 relaxation of the perfect supercell, and band edges in the primitive cell, in our DFT code (144 atoms): 15 s on one H200.", "HSE06 electron–phonon couplings with the band edges in our DFT code (145 atoms): 80 s on one H100.", "DD-r²SCAN in our DFT code: both charges' relaxations, the points of both curves, and the searches for lower electronic states (145 atoms): 221 s on one H100.", "DD-r²SCAN relaxation of the perfect supercell, and band edges in the primitive cell, in our DFT code (144 atoms): 14 s on one H200.", "HISS in our DFT code: both charges' relaxations, the points of both curves, and the searches for lower electronic states (145 atoms): 203 s on one H100.", "HISS relaxation of the perfect supercell, and band edges in the primitive cell, in our DFT code (144 atoms): 24 s on one H200.", "r²SCAN in our DFT code: both charges' relaxations, the points of both curves, and the searches for lower electronic states (145 atoms): 516 s on 32 vCPUs (AMD EPYC 9755).", "r²SCAN relaxation of the perfect supercell, and band edges in the primitive cell, in our DFT code (144 atoms): 10 s on 32 vCPUs (AMD EPYC)."]}